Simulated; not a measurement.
{"formula": "Ca6MgAg5", "space_group": "P2/m", "property": "orbital make-up of the electronic states", "method": {"name": "r²SCAN, with Löwdin's projections of the states", "program": "our DFT code", "known_error": "In our tests on 61 crystals, our DFT code and VASP agreed within 0.05 eV on a centre and 1 point on a share nine times in ten, but another choice of orbitals often changes a share by 10 to 60% of itself, and typically moves a centre by 0.1 eV, or by 0.3 for an early metal's d and 0.7 for a metal's p."}, "notes": ["Our DFT code projects the states on free atoms' orbitals, made orthogonal by Löwdin's method, and our own script averages over energy, so counts and shares are approximate.", "A shell's centre is the mean energy of the middle 80% of its filled states, over all its element's atoms, and its marks are the means around their 10% and 90% points. Its count includes its share of the bonds, so a formally empty shell has one too.", "Energies are from the Fermi level, and states are counted down to −12 eV. A shell may have gaps between its marks, so its centre is a mean and needn't be a level. Weight in a distant band can pull a mark far out, and the centre too.", "Densities of states are of both spins, and are converged to about 5%, except beside narrow peaks and in dips. Those at the Fermi level are averaged over about 0.1 eV, so beside a steep edge they take in its tail.", "The empty d shell of Ca is projected on for the shares, and not for the counts.", "The d shell of Ca is wide enough to take in part of the neighbours' states, so its weight at the Fermi level can be too high."], "caution": "Some of these results are doubtful; see the notes after them.", "values": {"filled_shells": {"Ag 4d": {"electrons_per_atom": 9.9, "centre_eV": -4.95, "lower_mark_eV": -5.2, "upper_mark_eV": -4.7}}, "states_at_the_fermi_level_per_eV_per_atom": 0.87, "mean_states_per_eV_per_atom_in_ranges_from_the_fermi_level": {"−1.5 to 0 eV": 0.39, "−0.3 to 0 eV": 0.74, "0 to 0.3 eV": 0.76, "0 to 1.5 eV": 0.61}, "shares_at_the_fermi_level_percent": {"Ca 3d": 53, "Ag 4d": 2, "the rest": 45}, "states_at_the_fermi_level_per_eV_per_atom_of_its_element": {"Ca 3d": 0.92, "Ag 4d": 0.033}}, "structure": {"cell": {"a": 5.24, "b": 7.503, "c": 8.301, "beta": 107.63}, "sites": [["Ca", "2i", 0, 0.2638, 0], ["Ca", "4o", 0.327, 0.2526, 0.6569], ["Mg", "1d", 0.5, 0, 0], ["Ag", "1e", 0.5, 0.5, 0], ["Ag", "2m", 0.1556, 0, 0.3065], ["Ag", "2n", 0.1697, 0.5, 0.3341]], "relaxed_in": "r²SCAN", "starting_structure": "a calculated one from the Alexandria database"}, "ground_state": {"method": "r²SCAN", "program": "our DFT code", "energy_above_hull_meV_per_atom": 52, "magnetic_order": "none"}, "notes_on_the_results": {"notes": ["Within 1.5 eV of the Fermi level the density of states, per eV and atom and averaged over about 0.1 eV, is highest (0.87) at the Fermi level. Within 1.5 eV of the Fermi level it is lowest (0.25) at −1.30 eV.", "The rest of the states lies in shells that aren't named, such as most elements' outer s, or in no orbital, as between the atoms. At the Fermi level it is so large that the named shells are a poor description. Most metals' empty p shells aren't projected on, so their neighbours' counts and shares take in part of that weight."]}, "run_times": {"this_property": ["Our DFT code, r²SCAN single point with density of states, 2 runs (12 atoms, 175 k-points, 1,053-point k-mesh for the density of states): 56 to 64 s each on 16 vCPUs (AMD EPYC).", "Of these, the runs added for the analysis of the shells (methods run: r²SCAN) used 15 vCPU-minutes.", "Of these, the runs added for the analysis of the Fermi level (methods run: r²SCAN) used 17 vCPU-minutes.", "A calculation may also rest on runs that weren't added for it."]}}